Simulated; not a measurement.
{"property": "capture of carriers at a defect's level", "host": "α-Al₂O₃", "formula": "Al2O3", "space_group": "R-3c", "defect": "C on a site of O next to Hf on a site of Al", "symbol": "C_O–Hf_Al", "level": "(+2/+1)", "series": ["Capture at the levels of C_O–Hf_Al in α-Al₂O₃", "Capture at the (+2/+1) level of C_O in α-Al₂O₃, alone and with a neighbouring defect", "Capture at the (+2/+1) level of Hf_Al in α-Al₂O₃, alone and with a neighbouring defect"], "method": "Every value is calculated by DFT, and not measured, in our plane-wave PAW DFT code. Each is under its method's name: the screened hybrid HSE06; DD-r²SCAN, which is r²SCAN with a share of 1/ε∞ = 0.322 of unscreened exact exchange; the middle-range hybrid HISS; or plain r²SCAN, whose gap is too narrow. The cell has 190 sites, on r²SCAN's lattice, with one mean-value k-point and smooth cutoffs centred on 510 eV (HSE06 and HISS) and 540 eV (DD-r²SCAN and r²SCAN). Each charge's start came from a search of many sites, shapes and spins in r²SCAN and HSE06, on an earlier build. HSE06 relaxed those starts. To find two states that a downhill path joins, one charge's structure is then given the other charge and relaxed. Each method relaxed both states at those spins, and followed each along the line through the minima, with closed shells kept unpolarised. Lower electronic states were searched for at both minima's structures, and not at the other points. The points take a looser SCF tolerance than the default, which moved a test's energy by under 0.2 meV. Where the carrier leaves its orbital on the defect, the difference of the two curves is extended as a straight line. Levels have Kumagai and Oba's correction (Phys. Rev. B 89, 195205), and count from that method's own band edges. The ions beyond the cell are added, as a second vibration that a point charge displaces, to the relaxation energies, Huang–Rhys factors, light, barriers and cross-sections. Cross-sections follow Alkauskas, Yan and Van de Walle (Phys. Rev. B 90, 075202), on each method's anharmonic curves. All take HSE06's electron–phonon coupling with the bands within 26 meV of the edge, uncorrected for the cell's charge, and a point charge's Sommerfeld factor at HSE06's harmonic mean mass. That analysis is by our own code. There is no spin–orbit coupling, dispersion term, vibrational entropy or narrowing of the gap by vibrations.", "lab_check": {"result": "This kind missed most of the marks that were set before it was compared with measurements. Only its levels passed. The figures are HSE06's, mostly for Si, Ge and GaN, and no gate oxide or silicon nitride was checked.", "levels": "Passed in HSE06 and DD-r²SCAN, and missed in the other two. 55 of 57 were found, and missed by 0.13 eV on average (10% of the gap), and by up to 0.67. DD-r²SCAN's missed by 0.13, HISS's by 0.18 and r²SCAN's by 0.28. Differences within a host missed by 0.14 eV, which is 90% of their mean size, though those over 0.2 eV had the right sign in 93% of pairs. The only three in oxides (Ga₂O₃ and ZnO) were all about 0.4 eV too shallow (34 to 71% of their depth). HSE06's gaps of GaN and AlN are 8% too narrow, and the other hybrids' 5 to 16% too wide. Oxides' gaps may be further off.", "relaxation_energies": "Missed. 20 were too large by 0.17 eV on average (53% of the measured mean), as an offset and not a factor, and the other hybrids' were larger still. In GaN about 0.07 eV of that comes from how the measured ones are defined. Changes within a host were good to 28%, and those over 0.1 eV had the right sign in 96% of pairs. Ten phonon energies were 37% too low, largely as they leave out the ions beyond the cell.", "light": "Missed. All 16 energies were too low, by 0.45 eV on average (17%; DD-r²SCAN's missed by 12% and HISS's by 11%) and by up to 1.3 in ZnO, though changes over 0.2 eV within a host all had the right sign. Ten widths in GaN were within 11% on average, but their order was unreliable.", "cross_sections": "Missed badly. 30 of 44 got a value. The 16 that release under three times their relaxation energy were off by a median factor of 10, and by up to 10⁵. The other 14 were off by a median factor of about 6,000, and by up to 10¹⁰ or more, nearly all too low, as were all 7 at attractive centres.", "barriers": "Missed. The cross-sections' own had a value for only 11, which missed by 0.02 eV on average, or as much as their size. Of the 16 classical barriers on the curves, 8 were under 0.1 eV, and the rest were 0.12 to 2.3 eV. So a high barrier or a small cross-section here doesn't show that the real capture is slow."}, "known_error": "A random sample, of 69 levels of 25 defects, was repeated in HSE06 in a cell about twice as large, at one k-point. In gaps over 2 eV the levels moved by 0.3% of the gap on average, the relaxation energies by 1.5% of their mean and the barriers by 5% of theirs. In narrower gaps those were 1.3%, 7% and 27%, the last mostly in a few cases. Cross-sections typically moved under twofold, but at worst by over 10⁵ (in Ge). By the later, fuller set of those repeats, about one in nine distances between the minima, and one in seven Huang–Rhys factors, moved by 10% or more. Searching 26 crossings in all coordinates changed their barriers by about 20% of their mean, and lowered 5 by over 0.1 eV. In a small cell, VASP's HSE06 repeated 172 sums of the two relaxation energies to 0.3% of their mean in the wider gaps, and to 0.5% in the narrower. In one more it ended in another electronic state, and was 55% higher. A barrier that rests on an extended curve is rough. Searching 61 defects again, with three times the random moves, found a lower state at 7 of their 183 stable charges (4%).", "definitions": "Q is the mass-weighted distance along the straight line from the higher charge's minimum (x = 0) to the lower's (x = 1). A charge's relaxation energy is its energy at the other's structure above its own minimum. Its phonon energy is from the cell's curvature along Q about that minimum, and its Huang–Rhys factor counts the phonons in its relaxation. A barrier on the curves is the least classical energy at which the two states meet, with the carrier at its band's edge. Tunnelling or a crossing off the line can make a real activation energy far lower, and a repulsive centre's field adds to it. Marcus's is (released − λ)²/4λ, for the mean relaxation energy λ, where the two are within twofold. A capture is inverted if it releases more than the final charge's relaxation energy. Light's energies are vertical ones, between the level and that band's edge. They're given where they lie in the gap and both charges keep the carrier on the defect, and don't show that it glows. A width is at half height, for a Gaussian. It takes one vibration along the line for all those in the cell, and so is narrower than they would give wherever soft and stiff ones both take part. A cross-section is for direct capture by many phonons alone, into one final structure, and is the coefficient over √(3kT/m), with the density-of-states mass. It leaves out capture through excited or hydrogen-like states, other vibrations, Auger capture and light, so a real one can be far larger. The carrier is taken to be in its band, though many oxides trap holes by themselves. A host's atom between the sites, with an empty site beside it, has sometimes just swung aside by about 1 Å, with its bonds whole. A small v is a vacancy.", "notes_with_values_in_HSE06_unless_they_name_another_method": ["Some of these results are doubtful; see the notes after them."], "band_gap_eV": {"HSE06": 8.11, "DD-r²SCAN": 10.15, "HISS": 9.45, "r²SCAN": 7.15}, "level_above_valence_band_eV": {"HSE06": 2.5, "DD-r²SCAN": 3.65, "HISS": 3.17, "r²SCAN": 1.74}, "distance_between_the_minima_u½Å": {"HSE06": 1.41, "DD-r²SCAN": 1.45, "HISS": 1.45, "r²SCAN": 1.37}, "longest_move_of_an_atom_Å": {"HSE06": 0.15, "DD-r²SCAN": 0.16, "HISS": 0.15, "r²SCAN": 0.16}, "part_of_each_relaxation_energy_from_ions_beyond_the_cell_eV": 0.39, "states": [{"charge": 2, "net_spin_μB": 1, "structure_in_HSE06": "One C lies 0.60 Å from a 4-fold site of O, with 1 O at 1.50 Å, 3 Al at 2.00 to 2.14 Å and 1 Hf at 2.34 Å. One Hf lies on a 6-fold site of Al, with 5 O at 1.97 to 2.18 Å and 1 C at 2.34 Å. Those two atoms are 2.34 Å apart. Of the host's other atoms, these have drawn apart: Al–O from 1.97 to 2.81 Å.", "relaxation_energy_eV": {"HSE06": 1.39, "DD-r²SCAN": 1.51, "HISS": 1.51, "r²SCAN": 1.34}, "phonon_energy_meV": {"HSE06": 66, "DD-r²SCAN": 68, "HISS": 68, "r²SCAN": 68}, "Huang_Rhys_factor": {"HSE06": 19.0, "DD-r²SCAN": 20.0, "HISS": 20.0, "r²SCAN": 18.0}}, {"charge": 1, "net_spin_μB": 0, "structure_in_HSE06": "One C lies 0.45 Å from a 4-fold site of O, with 1 O at 1.66 Å, 3 Al at 1.97 to 2.02 Å and 1 Hf at 2.17 Å. One Hf lies on a 6-fold site of Al, with 5 O at 1.97 to 2.20 Å and 1 C at 2.17 Å. Those two atoms are 2.17 Å apart. Of the host's other atoms, these have drawn apart: Al–O from 1.97 to 2.75 Å.", "relaxation_energy_eV": {"HSE06": 1.44, "DD-r²SCAN": 1.54, "HISS": 1.54, "r²SCAN": 1.42}, "phonon_energy_meV": {"HSE06": 66, "DD-r²SCAN": 67, "HISS": 68, "r²SCAN": 67}, "Huang_Rhys_factor": {"HSE06": 19.0, "DD-r²SCAN": 21.0, "HISS": 21.0, "r²SCAN": 19.0}}], "electron_capture": {"reaction": "C_O–Hf_Al(+2) + e⁻ → C_O–Hf_Al(+1)", "centre": "attractive", "energy_released_eV": {"HSE06": 5.61, "DD-r²SCAN": 6.5, "HISS": 6.27, "r²SCAN": 5.41}, "barrier_on_the_curves_eV": {"HSE06": "over 2.5", "DD-r²SCAN": "over 2.5", "HISS": "over 2.5", "r²SCAN": "over 2.5"}, "Marcus's_barrier_eV": {"HSE06": "over 2.5", "DD-r²SCAN": "over 2.5", "HISS": "over 2.5", "r²SCAN": "over 2.5"}, "emitted_light_eV": {"HSE06": 4.17, "DD-r²SCAN": 4.96, "HISS": 4.74, "r²SCAN": 3.99}, "its_width_at_0_K_eV": {"HSE06": 0.79, "DD-r²SCAN": 0.81, "HISS": 0.81, "r²SCAN": 0.79}, "absorbed_light_that_frees_the_carrier_eV": {"HSE06": 7.0, "DD-r²SCAN": 8.01, "HISS": 7.79, "r²SCAN": 6.75}, "doubts_on_the_cross_section": "In HSE06 the capture releases over three times its relaxation energy, where one vibration gives far too little, and other routes usually take over. An attractive centre often captures much faster through its hydrogen-like states.", "direct_multiphonon_cross_section_at_300_K_cm²": {"HSE06": "under 1e-24", "DD-r²SCAN": "under 1e-24", "HISS": "under 1e-24", "r²SCAN": "under 1e-24"}, "in_HSE06": {"coupling_eV_per_u½Å": 0.0033, "coupling_taken_at": "C_O–Hf_Al(+1)", "Sommerfeld_factor_at_300_K": 20.0}}, "hole_capture": {"reaction": "C_O–Hf_Al(+1) + h⁺ → C_O–Hf_Al(+2)", "centre": "repulsive", "energy_released_eV": {"HSE06": 2.5, "DD-r²SCAN": 3.65, "HISS": 3.17, "r²SCAN": 1.74}, "barrier_on_the_curves_eV": {"r²SCAN": 0.04}, "Marcus's_barrier_eV": {"HSE06": 0.21, "DD-r²SCAN": 0.74, "HISS": 0.45, "r²SCAN": 0.02}, "emitted_light_eV": {"HSE06": 1.11, "DD-r²SCAN": 2.14, "HISS": 1.66, "r²SCAN": 0.41}, "its_width_at_0_K_eV": {"HSE06": 0.75, "DD-r²SCAN": 0.79, "HISS": 0.79}, "absorbed_light_that_frees_the_carrier_eV": {"HSE06": 3.95, "DD-r²SCAN": 5.19, "HISS": 4.71, "r²SCAN": 3.16}, "direct_multiphonon_cross_section_at_300_K_cm²": {"HSE06": 3.5e-20, "DD-r²SCAN": 4.9e-24, "HISS": 6.6e-22, "r²SCAN": 1.3e-18}, "its_range_among_the_hybrids_in_decades": 3.9, "in_HSE06": {"coupling_eV_per_u½Å": 0.02, "coupling_taken_at": "C_O–Hf_Al(+2)", "Sommerfeld_factor_at_300_K": 0.0013, "coefficient_at_300_K_cm³_per_s": 2.8e-13, "cross_section_cm²": {"150 K": 3.5e-21, "450 K": 1.4e-19}, "its_activation_energy_near_300_K_eV": 0.09}}, "agreement_between_methods": {"the_level_lies": {"in the gap's lower half": "HSE06, DD-r²SCAN, HISS and r²SCAN"}, "the_lower_barrier_on_the_curves_is": {"the hole's": "HSE06, DD-r²SCAN, HISS and r²SCAN"}, "the_electron's_capture_is": {"inverted": "HSE06, DD-r²SCAN, HISS and r²SCAN"}, "the_hole's_capture_is": {"inverted": "HSE06, DD-r²SCAN, HISS and r²SCAN"}, "range_of_λ_among_the_hybrids_as_percent_of_its_mean": 7}, "atoms_in_HSE06": {"orbital_that_takes_the_carrier": "By Löwdin's projections at x = 0.5 and one k-point, which can make like atoms differ, it has 57% on C1 (mostly p), 11% on Hf1 (mostly d) and 6% on O7 (mostly p), and 0% on the half of the atoms that is furthest from the defect.", "bonds_and_near_distances_that_change_most_Å_from_+2_to_+1": ["C1–Hf1 2.341 → 2.174", "O1–C1 1.502 → 1.661", "Al3–C1 2.144 → 2.017", "O3–Hf1 1.980 → 2.045", "Al2–C1 2.032 → 1.970", "Al3–O8 1.882 → 1.941"], "columns": "atom | place at x = 0, in Å from the defect's middle | move to x = 1, in Å | moments at x = 0 and 1, in μB | Bader charges likewise", "nearest_atoms": ["C1 | -0.51 0.55 0.90 | 0.11 0.01 -0.10 | 0.52 0.00 | -1.03 -1.61", "Hf1 | 0.51 -0.55 -0.90 | -0.03 0.02 0.04 | 0.09 0.00 | 2.68 2.62", "O1 | -0.93 -0.24 2.11 | -0.01 -0.02 0.03 | 0.06 0.00 | -1.42 -1.44", "O2 | -1.25 -0.48 -1.78 | 0.01 -0.01 -0.03 | 0.00 0.00 | -1.59 -1.60", "O3 | 1.38 -2.12 -1.72 | 0.00 -0.03 0.01 | 0.01 0.00 | -1.58 -1.62", "O4 | 1.57 0.95 -1.67 | 0.01 -0.01 -0.01 | 0.00 0.00 | -1.60 -1.61", "Al1 | -2.01 0.86 -0.39 | 0.05 0.02 0.04 | 0.03 0.00 | 2.56 2.55", "Al2 | 0.91 -0.50 1.91 | -0.03 0.00 -0.05 | 0.03 0.00 | 2.57 2.56", "O5 | -0.12 -1.93 0.49 | 0.01 -0.07 -0.01 | 0.04 0.00 | -1.59 -1.61", "Al3 | 0.64 2.28 1.42 | -0.08 -0.04 -0.03 | 0.05 0.00 | 2.56 2.55", "O6 | 2.15 -0.53 0.54 | 0.04 -0.03 -0.01 | 0.01 0.00 | -1.67 -1.68", "O7 | -0.84 2.28 2.68 | -0.02 0.04 0.05 | 0.06 0.00 | -1.69 -1.72", "O8 | 1.36 3.48 2.67 | -0.02 -0.01 -0.01 | 0.00 0.00 | -1.72 -1.72"]}, "curves_in_HSE06": {"columns": "x | Q in u½Å | the cell's energy in eV above its own minimum, of C_O–Hf_Al(+2) | of C_O–Hf_Al(+1). Brackets mark a point that the curve leaves out, as one charge's electrons are changing their state there or before it, and a dash one that wasn't obtained.", "points": ["-1.52 | -2.14 | 2.613 | 6.723", "-1.13 | -1.59 | 1.410 | 4.776", "-0.75 | -1.06 | 0.608 | 3.213", "-0.37 | -0.52 | 0.145 | 1.966", "0.00 | 0.00 | 0.000 | 1.048", "0.25 | 0.35 | 0.065 | 0.590", "0.50 | 0.71 | 0.256 | 0.262", "0.75 | 1.06 | 0.569 | 0.066", "1.00 | 1.41 | 1.000 | 0.000", "1.37 | 1.93 | 1.830 | 0.141", "1.75 | 2.48 | 2.948 | 0.603", "2.14 | 3.03 | (4.242) | 1.402", "2.55 | 3.61 | – | 2.602"]}, "host_crystal": {"primitive_cell_Å": ["-4.7596 0.0000 0.0000", "2.3798 -4.1219 0.0000", "-2.3798 1.3740 4.3321"], "supercell_matrix": [[-2, -3, -1], [0, 2, -1], [3, 0, -1]], "nearest_image_Å": 12.7, "means_over_directions_in_r²SCAN": {"optical_permittivity": 3.1, "static_permittivity": 10.1, "mean_longitudinal_optical_phonon_meV": 108}, "masses_of_one_band_and_valley_in_HSE06": {"electron": {"density_of_states": 0.38, "harmonic_mean": 0.38}, "hole": {"density_of_states": 2.1, "harmonic_mean": 0.9}}}, "notes_on_the_results": {"notes_with_values_in_HSE06_unless_they_name_another_method": ["The search for starts, in HSE06 or r²SCAN, met a state well under its own lowest C_O–Hf_Al(+2), at this charge or another, in which the host had rearranged further or another defect had formed. That state wasn't taken as a start."]}, "run_times": ["HSE06 relaxation and search for lower electronic states in our DFT code, 3 runs (190 atoms): 19 to 40 s each on one H100.", "HSE06 in our DFT code: both charges' relaxations, the points of both curves, and the searches for lower electronic states (190 atoms): 154 s on one H100.", "HSE06 relaxation of the perfect supercell, and band edges in the primitive cell, in our DFT code (190 atoms): 22 s on one H200.", "HSE06 electron–phonon couplings with the band edges in our DFT code (190 atoms): 109 s on one H100.", "DD-r²SCAN in our DFT code: both charges' relaxations, the points of both curves, and the searches for lower electronic states (190 atoms): 249 s on one H100.", "DD-r²SCAN relaxation of the perfect supercell, and band edges in the primitive cell, in our DFT code (190 atoms): 14 s on one H200.", "HISS in our DFT code: both charges' relaxations, the points of both curves, and the searches for lower electronic states (190 atoms): 344 s on one H100.", "HISS relaxation of the perfect supercell, and band edges in the primitive cell, in our DFT code (190 atoms): 28 s on one H200.", "r²SCAN in our DFT code: both charges' relaxations, the points of both curves, and the searches for lower electronic states (190 atoms): 768 s on 32 vCPUs (AMD EPYC 9755).", "r²SCAN relaxation of the perfect supercell, and band edges in the primitive cell, in our DFT code (190 atoms): 12 s on 32 vCPUs (AMD EPYC)."]}